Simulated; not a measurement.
{"property": "core-level binding energies and their shifts (XPS)", "surface": "bare AlN(10-10)", "species": "C4F8 (octafluorocyclobutane), adsorbed whole. 1 of its F is bonded to 1 Al of the surface.", "structure_from": "r²SCAN+rVV10 in our DFT code relaxed it, after a search with a learned potential. It's the lowest structure found in which the adsorbate stays whole, and its reactions, which may lead lower, weren't searched for. In that functional it lies at -0.62 eV from the clean slab and the free adsorbate.", "series": ["Core levels after adsorption of the fluorocarbons on bare AlN(10-10), changing the carbon frame", "Core levels after adsorption of C4F8 on the bare nonpolar faces of hexagonal semiconductors, changing the compound"], "slab": "The slab was cut from the bulk crystal, with 4 bilayers and a bare, relaxed back. The lowest 2 are held. Here its cell has 48 Al, 48 N, 8 F and 4 C in all, on 0.93 nm², which makes 1.08 of the added species per nm².", "definition": "A binding energy is the energy that takes one electron out of that atom's core shell, with the other electrons relaxed and the nuclei held, as in the main line of an X-ray photoelectron spectrum (XPS). It counts from the clean face's vacuum level, with the substrate's own lines held where they are on the clean face, as spectra are aligned in practice. A measured spectrum counts from the sample's Fermi level, and so lies several eV lower, so it's the distances between the lines here, the substrate's included, that compare with one. A shift is this line less the other, so that a positive one is a higher binding energy. Its initial-state part is the change in the depth of the shell's Kohn–Sham level without a hole, and its final-state part is the rest, which is negative where the hole is better screened. Satellites, multiplets and vibrations are left out.", "method": "Plane-wave PAW DFT in VASP 6.6.1, in r²SCAN, HSE06 and PBEsol, all on that one structure, with a cutoff of 450 eV, real-space projectors, Gaussian smearing of 0.05 eV, the Γ point, and the Coulomb kernel cut off across the vacuum. The PAW files are Al_GW, N_GW, F and C. Each energy is the difference of two self-consistent total energies, with and without the hole (ΔSCF). The hole is spherical and has no spin, and the rest of the core is frozen. The runs have no spin. The electron leaves the slab. Our own classical correction turns the thin slab, with a hole in every cell, into a thick solid with one hole. It treats the hole as a charge in a layered dielectric (after Komsa and Pasquarello, Phys. Rev. Lett. 110, 095505, 2013), whose permittivity is the slab's own answer to a field in r²SCAN. With a hole the bands' fillings are held, with few or no empty bands, so VASP's warnings of too few bands and of their order are expected. The energy is minimised until a step gains under 3 meV, or for at most 16 steps (twice, if those still gain over 30), in PBEsol from the ground state's orbitals, and then in each other functional from the last one's. That aims at the state which grows out of the ground state, though where the hole pulls an empty level down, electrons can drift into it. Charges are Bader's, from critic2, and count the hole's own. They're only a rough guide to a shift, since a hole makes its atom's basin swell, and the border between two atoms of one element moves easily. So a species' gain of Bader electrons overstates what the hole draws from the slab, most of all where its atom is bonded to the surface. A bond here is a distance within about 0.4 Å of the sum of two covalent radii.", "scale": "The calculation gives only differences, so each functional is made to match one measured line of each element, which no shift depends on: F 1s at 694.31 eV in HF gas (as given by Beach, 1985); C 1s at 290.84 eV in CH4 gas (as given by Wang and Chong, 2025); Al 2p3/2 at 72.7 eV from the Fermi level in aluminium (as given by Preobrajenski et al., 2021), with HSE06 made to match r²SCAN on AlCl3 gas instead; N 1s at 405.52 eV in NH3 gas (as given by Jana and Herbert, 2023). ", "known_errors": "Our lab check was on OH, water and small molecules on oxides, half of them on TiO₂. r²SCAN missed 14 measured shifts between two lines of one element in one sample by 0.30 eV on average, or 11% of their mean size (HSE06 by 0.31 eV and PBEsol by 0.29 eV), and by 1.1 at most, and had the right sign in 14 of the 14 of 0.2 eV or more. It missed 4 distances between lines of unlike elements by 0.34 eV on average, or 0.16% (HSE06 by 0.26 eV and PBEsol by 0.53 eV), and by 0.5 at most. That met our own marks. It had no case like this one, with such a species on this sort of substrate, so these values' errors may be larger. The scale of Al is set in a metallic crystal, and carries over to other materials less well. On such scales r²SCAN's binding energies of gases were off from measurements by -0.1 to +0.1 eV for Sn, -1.2 to -0.3 eV for Ti, -1.1 to -0.3 eV for Cr, +0.3 to +0.4 eV for Fe and +0.2 to +0.9 eV for Co (at most 0.3%), and no other element was tested. A distance between such a line and another element's has that error too, and shifts between like compounds should be surer. On the molecules by which we chose the PAW files, r²SCAN's shifts differed on average from those of all-electron PySCF, whose whole core relaxes, by 0.03 eV for F (3%; 8 molecules; 0.01 eV in the final-state part alone), 0.05 eV for C (1%; 10 molecules; 0.03 eV in the final-state part alone), 0.15 eV for Al (6%; 6 molecules; 0.09 eV in the final-state part alone) and 0.04 eV for N (1%; 8 molecules; 0.02 eV in the final-state part alone). In tests on a few insulators and semiconductors, a line moved by 0.03 eV on average and 0.16 at most with the holes twice as far apart, at the same coverage (21 holes, in PBEsol); by 0.03 eV on average and 0.10 at most with a thicker slab (9 holes, in PBEsol); by 0.01 eV on average and 0.08 at most with a finer k-mesh (15 holes, in PBEsol); by 0.03 eV on average and 0.13 at most with a cutoff of 600 eV and exact projectors (9 holes, in r²SCAN). Between our thin slabs of one compound, the distance of the substrate's own lines from each other varies by up to about 0.4 eV (0.7 in SrTiO₃). No shift of a surface species from a free molecule was checked against measurements, and such a one also has the error of the face's vacuum level. The lines are for this coverage, and include the field of the species in the other cells. In three PBEsol tests outside metals, a quarter of the coverage moved a line by 0.14 to 0.37 eV, or 14 to 27% of the species' change to the vacuum level. A line also depends on its structure: bonds 0.02 Å shorter moved one molecule's Hf 4f by 0.22 eV.", "substrate": {"about": "Its own lines are of a hole on one atom near the clean slab's middle, which is only 4 Å under its outermost atoms, moved by their initial-state shifts to the mean of that element's atoms there.", "binding_energy_eV": {"Al 2p3/2": {"r²SCAN": 77.53, "HSE06": 77.4, "PBEsol": 77.48}, "N 1s": {"r²SCAN": 401.11, "HSE06": 401.12, "PBEsol": 401.35}}, "electronic_permittivity_in_the_slab's_middle_in_r²SCAN": 4.4, "change_of_the_vacuum_level_from_the_clean_face's_in_r²SCAN_eV": -0.45}, "lines": [{"line": "F 1s", "atom": "F1", "which_is": "F in C4F8, bonded to C, and to Al of the surface", "atoms_like_it_with_itself": 1, "bond_lengths_ang": {"C": [1.38], "surface Al": [2.15]}, "height_over_the_clean_face's_outermost_heavy_atom_ang": 1.9, "doubt": "Its energy was slow to settle, probably as electrons drifted into a level that the hole pulls down. So every functional's value may include some or all of that transfer, and a measured line may be split, or lie higher. ", "binding_energy_eV": {"r²SCAN": 694.4, "HSE06": 694.43, "PBEsol": 694.23}, "shifts": [{"from": "free C4F8's F bonded to C", "eV": {"r²SCAN": -0.32, "HSE06": -0.33, "PBEsol": -0.45}, "initial-state_part_in_r²SCAN_eV": 1.48, "final-state_part_in_r²SCAN_eV": -1.8}], "in_r²SCAN": {"bader_charge_without_and_with_the_hole_e": [-0.72, -0.02], "species'_gain_of_bader_electrons_with_the_hole": 0.14, "correction_for_the_hole's_images_already_included_eV": 3.86}}, {"line": "C 1s", "atom": "C2", "which_is": "C in C4F8, bonded to 2 F and 2 C", "atoms_like_it_with_itself": 4, "bond_lengths_ang": {"F": [1.33, 1.33], "C": [1.57, 1.58]}, "height_over_the_clean_face's_outermost_heavy_atom_ang": 3.2, "doubt": "Its energy was slow to settle, probably as electrons drifted into a level that the hole pulls down. So every functional's value may include some or all of that transfer, and a measured line may be split, or lie higher. ", "binding_energy_eV": {"r²SCAN": 296.4, "HSE06": 296.72, "PBEsol": 296.17}, "shifts": [{"from": "free C4F8's C bonded to 2 F and 2 C", "eV": {"r²SCAN": -0.7, "HSE06": -0.62, "PBEsol": -0.81}, "initial-state_part_in_r²SCAN_eV": 0.63, "final-state_part_in_r²SCAN_eV": -1.33}], "in_r²SCAN": {"bader_charge_without_and_with_the_hole_e": [1.34, 0.41], "species'_gain_of_bader_electrons_with_the_hole": 0.22, "range_of_the_like_atoms'_initial-state_shifts_from_this_one_eV": [-0.13, 0.31], "correction_for_the_hole's_images_already_included_eV": 4.05}}, {"line": "F 1s", "atom": "F3", "which_is": "F in C4F8, bonded to C", "atoms_like_it_with_itself": 6, "bond_lengths_ang": {"C": [1.34]}, "height_over_the_clean_face's_outermost_heavy_atom_ang": 5.3, "rerun": "So r²SCAN and HSE06 were run again from r²SCAN's own ground state, which stops sooner, with less of that transfer, and those are the values here. Where a transfer is real, the first value may be the better one. PBEsol's correction for the images takes the new dipole too. At first r²SCAN gave 693.80 eV.", "doubt": "Its energy was slow to settle, probably as electrons drifted into a level that the hole pulls down. So every functional's value may include some or all of that transfer, and a measured line may be split, or lie higher. ", "binding_energy_eV": {"r²SCAN": 694.26, "HSE06": 694.25, "PBEsol": 694.08}, "shifts": [{"from": "free C4F8's F bonded to C", "eV": {"r²SCAN": -0.47, "HSE06": -0.5, "PBEsol": -0.6}, "initial-state_part_in_r²SCAN_eV": 0.5, "final-state_part_in_r²SCAN_eV": -0.97}], "in_r²SCAN": {"bader_charge_without_and_with_the_hole_e": [-0.65, 0.08], "species'_gain_of_bader_electrons_with_the_hole": 0.19, "range_of_the_like_atoms'_initial-state_shifts_from_this_one_eV": [-0.09, 0.09], "correction_for_the_hole's_images_already_included_eV": 4.33}}, {"line": "F 1s", "atom": "F4", "which_is": "F in C4F8, bonded to C", "atoms_like_it_with_itself": 1, "bond_lengths_ang": {"C": [1.33]}, "height_over_the_clean_face's_outermost_heavy_atom_ang": 2.3, "doubt": "Its energy was slow to settle, probably as electrons drifted into a level that the hole pulls down. So every functional's value may include some or all of that transfer, and a measured line may be split, or lie higher. ", "binding_energy_eV": {"r²SCAN": 694.28, "HSE06": 694.33, "PBEsol": 694.11}, "shifts": [{"from": "free C4F8's F bonded to C", "eV": {"r²SCAN": -0.45, "HSE06": -0.43, "PBEsol": -0.58}, "initial-state_part_in_r²SCAN_eV": 1.03, "final-state_part_in_r²SCAN_eV": -1.48}], "in_r²SCAN": {"bader_charge_without_and_with_the_hole_e": [-0.66, 0.04], "species'_gain_of_bader_electrons_with_the_hole": 0.15, "correction_for_the_hole's_images_already_included_eV": 3.91}}, {"line": "Al 2p3/2", "atom": "Al5", "which_is": "surface Al bonded to 3 N, and to F of the species", "atoms_like_it_with_itself": 1, "bond_lengths_ang": {"N": [1.77, 1.84, 1.85], "species F": [2.15]}, "height_over_the_clean_face's_outermost_heavy_atom_ang": -0.1, "binding_energy_eV": {"r²SCAN": 78.44, "HSE06": 78.37, "PBEsol": 78.33}, "shifts": [{"from": "the substrate's own line", "eV": {"r²SCAN": 0.9, "HSE06": 0.97, "PBEsol": 0.85}, "initial-state_part_in_r²SCAN_eV": 0.69, "final-state_part_in_r²SCAN_eV": 0.21}], "in_r²SCAN": {"bader_charge_without_and_with_the_hole_e": [2.39, 2.65], "correction_for_the_hole's_images_already_included_eV": 3.39}}], "agreement_of_the_functionals": {"shifts_whose_sign_they_agree_on": 5, "shifts_whose_sign_they_disagree_on": 0, "their_mean_span": "0.14 eV, or 26% of the shifts' mean size"}, "clean_face's_top_atoms'_binding_energies_in_r²SCAN_eV": ["Al bonded to 3 N, 0.2 Å deep: 78.31", "Al bonded to 4 N, 0.8 Å deep: 77.14"], "structure": {"about": "In Å, with z along the outward normal. The atoms with lines are numbered, and the rest of the species and the slab's nearest atoms follow.", "cell_ang": [[10.556, 0.0, 0.0], [-4.685, 8.773, 0.0], [0.0, 0.0, 25.0]], "atoms": ["F1 0.00 0.00 0.00", "C2 1.21 -1.68 1.40", "F3 2.34 -1.07 3.45", "F4 2.12 0.38 0.48", "Al5 -0.18 0.78 -1.99", "F -0.71 0.36 2.50", "C 0.62 0.22 2.36", "F 1.24 1.30 2.83", "C 1.01 -0.20 0.91", "F 2.37 -2.26 1.08", "F 0.18 -2.46 1.09", "C 1.13 -1.16 2.89", "F 0.30 -1.83 3.68", "N -1.01 2.33 -1.85", "N -1.20 -0.59 -2.69", "N 1.53 0.86 -2.69", "Al -2.64 2.12 -2.61", "Al 0.08 3.57 -2.61", "Al -1.49 -0.04 -4.52", "Al 1.23 1.41 -4.52", "N 1.34 -2.05 -1.83", "Al 2.55 2.25 -2.06", "Al -2.92 -0.67 -2.06", "Al -0.31 -2.27 -2.61", "Al 2.43 -0.81 -2.62", "N 4.07 -0.60 -1.85", "Al 2.16 -3.60 -2.06", "N -2.39 1.62 -4.49", "N 0.35 3.08 -4.49", "N 0.16 0.15 -5.38", "N -1.40 -3.52 -1.84", "N 1.73 3.79 -1.84", "N -3.74 0.87 -1.85"]}, "run_times": ["the ground state of a slab in VASP, in PBEsol and then r²SCAN and then HSE06, with its answer to a field (108 atoms): 1,250 s on 16 vCPUs (Intel Xeon).", "a core hole of a slab in VASP, in PBEsol and then r²SCAN and then HSE06, 5 runs (108 atoms): 521 to 1,027 s each on 16 vCPUs (AMD EPYC, Intel Xeon).", "a core hole of a slab in VASP, in r²SCAN and then HSE06 (108 atoms): 710 s on 16 vCPUs (Intel Xeon)."]}